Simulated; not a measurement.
{"fragment": "Al(C2H5)2Cp", "formula": "AlC9H15", "abbreviations": {"Cp": "cyclopentadienyl, C5H5"}, "face": "Al₃Ta(110)", "about": "Part of a network of reactions for the thermal atomic layer deposition of Al3Ta on itself. The slab was cut from the crystal at rev-vdW-DF2's lattice (a = 3.846, c = 8.550 Å), and is 8.1 Å thick, with its lowest 57% of atoms held and Al outermost. In rev-vdW-DF2 it had the lowest surface energy of 23 endings of 9 low-index faces that aren't polar, each in its smallest cell, at chemical potentials midway between those of the film's equilibria with its two neighbouring solids. In rev-vdW-DF2's tests of this slab with Cl, CO and an adatom, a finer k-mesh than the energies' moved an energy of adsorption by up to 0.01 eV (0.7%), a wider cell (where the site was the same) by 0.01 eV (0.6%), and more held layers by 0.04 eV (2.3%), where the percentages are of those energies' mean size.", "method": "Plane-wave PAW DFT. rev-vdW-DF2 made the structures and vibrations, from starts that learned potentials proposed, and r²SCAN+rVV10, optB88-vdW and RPBE are single points on those structures. optB88-vdW is close kin to rev-vdW-DF2, so their agreement shows little, and RPBE has no dispersion, so it binds large fragments too weakly. A star marks what is adsorbed. Each fragment is alone in its cell on a clean face, where a film that grows is crowded and rough. Energies are electronic, with no zero-point energy unless they say so. The slab is Al88Ta24, with its lowest 64 atoms held, in a cell of 1.86 nm² by 25 Å, with a dipole correction. Its k-mesh is 2×2 shifted for structures and 3×3 shifted for energies, which are extrapolated from a Gaussian smearing of 0.2 eV. Each energy had a search for lower electronic states. rev-vdW-DF2's also tested for a magnet, and the other methods have spin only where it found one. Free molecules and solids were relaxed in rev-vdW-DF2 too, in cells and meshes of their own, and each method has one cutoff for them and the slab. Atoms count as bonded within 1.22 times the sum of their covalent radii plus 0.1 Å, and hollows of different stacking aren't told apart. Wavenumbers are with the slab held still, so by the reduced mass the stretch of a bond to one of its atoms is too low, by up to about half where that atom is much the lighter.", "search": "The learned potential PET-MAD relaxed 112 starts, which were made by docking it at random sites. It then tried 96 changes to the lowest. Another learned potential relaxed 144 more starts. DFT relaxed 5 of the proposed structures. Its state came from none of those searches' starts, but from a second search or a saddle's descent.", "known_errors": ["Against 9 binding energies of H, O and small molecules on Ru, Rh and Ir, derived from measurements, the mean absolute error was 0.33 eV (29% of the mean size) in rev-vdW-DF2, 0.49 (43%) in r²SCAN+rVV10, 0.33 (29%) in optB88-vdW and 0.29 (25%) in RPBE. In rev-vdW-DF2, all of them were too strong. RPBE's error is mostly that of NH₃ and two alkanes, which it binds too weakly or not at all. In rev-vdW-DF2, 7 differences between them of over 0.2 eV (0.61 on average) were 25% off, and 100% had the right sign. So rev-vdW-DF2 missed our pass mark (0.2 eV and 25%, with differences under 50% off and 85% right in sign). Trends between faces are barely tested. No measured case had a halogen, a precursor or a large ligand, or was on Mo or a compound.", "In all 26 whole reactions that were checked against tabulated enthalpies (of metal halides, carbonyls and RuO₄), all four methods put the way from the gaseous precursor to the film too far uphill, by a mean 1.6 to 1.9 eV a molecule (47% to 57% of the mean size). Their spread doesn't show this error, and how it's shared among the steps is unknown.", "A random 75 early fragments were searched again, about three times as hard and from another seed. In rev-vdW-DF2 that found a state over 0.1 eV lower (3% of a mean formation energy) in 6 of them, by at most 0.8 eV. The larger ones among them had had about 50 to 65 starts on PET-MAD, where later ones have 112."], "first_starts_that_became_something_else_on_PET-MAD": {"Al(C2H5)(Cp)* + C2H5*": 8, "Al(C2H5)2* + (Cp)*": 1, "Al(cyclo[CH(CH3)CHCHCHCHCH])(C2H5)* + H*": 1, "Al(cyclo[CH(CH2CH3)CHCHCHCH])(C2H5)*": 1}, "adsorption_energy_eV": {"reaction": "Al(C2H5)2Cp(g) → Al(C2H5)2(Cp)*", "rev-vdW-DF2": -1.53, "r²SCAN+rVV10": -1.67, "optB88-vdW": -1.48, "RPBE": 0.17, "range": "1.84 eV, 152% of their mean size (0.19 eV without RPBE)", "signs": "differ, but only by RPBE's"}, "formation_energy_eV": {"reaction": "Al(solid) + 9 CH4(g) → Al(C2H5)2(Cp)* + 10.5 H2(g)", "rev-vdW-DF2": 7.1, "r²SCAN+rVV10": 7.99, "optB88-vdW": 6.94, "RPBE": 9.91, "range": "2.97 eV, 37% of their mean size (1.05 eV without RPBE)", "signs": "agree"}, "desorption": {"about": "Whole, by detailed balance with an ideal gas, assuming that every collision sticks with no barrier, on 15 sites a nm². It may react sooner. The adsorbate's atoms vibrate harmonically on a rigid slab, with imaginary modes and those under 50 cm⁻¹ raised to that, which understates the entropy of what is loosely bound.", "°C": [200, 300, 400], "rev-vdW-DF2_zero_point_change_on_adsorbing_eV": -0.01, "free_energy_of_adsorption_at_10_Pa_eV": {"rev-vdW-DF2": [-0.03, 0.28, 0.58], "r²SCAN+rVV10": [-0.17, 0.13, 0.44], "optB88-vdW": [0.02, 0.33, 0.63]}, "log10_rate_constant_per_s": {"rev-vdW-DF2": [3.5, 6.2, 8.1], "r²SCAN+rVV10": [2.0, 5.0, 7.0], "optB88-vdW": [4.0, 6.6, 8.5], "range": [2.0, 1.6, 1.5]}, "unbound_at_this_structure_or_too_weakly_bound_for_a_rate_in": ["RPBE"]}, "in_rev-vdW-DF2": {"bonded": "Al to 2 Al and 1 Ta; C to 1 Al (×2)", "bonds_to_the_slab_Å": {"Al1–Al(s)": [2.64, 2.65], "Al1–Ta(s)": [2.84], "C2–Al(s)": [2.42], "C9–Al(s)": [2.35]}, "own_bonds_Å": {"Al1–C2": 2.14, "C2–C5": 1.54, "Al1–C9": 2.17, "C9–C12": 1.54, "C16–C18": 1.39, "Al1–C20": 2.15, "C18–C20": 1.45, "C20–C22": 1.45, "C16–C24": 1.44, "C22–C24": 1.39}, "bader_charge_e": -0.94, "bader_charges_e": {"Al1": 1.49, "C2": -0.75, "C5": 0.01, "C9": -0.78, "C12": 0.0, "C16": -0.18, "C18": -0.1, "C20": -0.44, "C22": -0.09, "C24": -0.2}, "work_function_eV": {"clean": 4.01, "with_it": 3.58}, "d_band_centre_of_the_bonded_atoms_when_clean_eV": 0.47, "largest_move_of_a_slab_atom_Å": 0.11, "wavenumbers_cm-1": "27 49 73 77 90 125 131 140 152 160 173 178 193 213 223 239 284 294 348 374 421 426 502 574 603 740 743 772 818 825 863 879 893 922 963 974 976 982 987 990 1043 1064 1105 1133 1162 1186 1194 1235 1310 1355 1358 1372 1382 1398 1405 1441 1445 1445 1447 1457 2830 2860 2907 2910 2910 2929 2959 2961 2976 2985 3044 3106 3117 3143 3146", "poses_and_their_eV_above_it_on_the_structures_mesh": [["Al to 2 Al and 1 Ta; C to 1 Al (×2)", 0.0], ["Al to 2 Al; C to 1 Al (×2)", 0.62]], "structure_Å": "Al1 0.00 0.00 1.60; C2 1.97 0.03 2.43; H3 2.80 0.70 2.08; H4 1.65 0.60 3.32; C5 2.59 -1.31 2.87; H6 2.05 -1.71 3.75; H7 3.64 -1.21 3.17; H8 2.54 -2.08 2.09; C9 -0.47 1.96 2.40; H10 0.09 2.90 2.17; H11 0.07 1.65 3.31; C12 -1.93 2.31 2.78; H13 -2.67 1.93 2.05; H14 -2.08 3.40 2.85; H15 -2.19 1.89 3.76; C16 -1.71 -3.20 2.40; H17 -1.79 -4.26 2.15; C18 -0.58 -2.55 2.88; H19 0.40 -3.01 3.03; C20 -0.92 -1.17 3.16; H21 -0.42 -0.60 3.95; C22 -2.34 -1.06 2.92; H23 -2.95 -0.17 3.10; C24 -2.81 -2.27 2.42; H25 -3.85 -2.52 2.20; Ta(s) -0.36 -0.43 -1.18; Al(s) -0.16 2.15 0.08; Al(s) 2.10 0.38 0.04"}, "doubts": ["Some of these results are doubtful; see the notes after them."], "notes_on_the_results": {"doubts": ["In DFT 3 of its 5 starts didn't stay whole, and the lowest of those became Al(C2H5)(Cp)* + C2H5*, so this minimum may be a high and short-lived one, whose energy is no guide to how strongly the face binds it."]}, "run_times": ["a search for a fragment's poses with the learned potential PET-MAD (137 atoms): 2,169 s on 16 vCPUs (Intel Xeon).", "relaxations with a learned potential, and not DFT (137 atoms): 22 s on one shared H100.", "rev-vdW-DF2 relaxation of a slab, 6 runs (112 to 137 atoms): 45 to 1,375 s each on 16 vCPUs (AMD EPYC, AMD EPYC 9755, Intel Xeon).", "rev-vdW-DF2 single point on a slab, with a search for lower electronic states, 3 runs (112 to 137 atoms): 47 to 589 s each on 16 vCPUs (AMD EPYC, AMD EPYC 9755, Intel Xeon).", "r²SCAN+rVV10 single point on a slab, with a search for lower electronic states, 2 runs (112 to 137 atoms): 154 to 528 s each on 16 vCPUs (AMD EPYC, AMD EPYC 9755).", "optB88-vdW single point on a slab, with a search for lower electronic states, 2 runs (112 to 137 atoms): 84 to 322 s each on 16 vCPUs (AMD EPYC, Intel Xeon Platinum 8375C).", "RPBE single point on a slab, with a search for lower electronic states, 2 runs (112 to 137 atoms): 47 to 154 s each on 16 vCPUs (AMD EPYC, AMD EPYC 9755).", "rev-vdW-DF2 force constants of an adsorbate by finite differences in the DFT code, 5 runs (137 atoms): 1,682 to 1,950 s each on 16 vCPUs (AMD EPYC 9755)."]}